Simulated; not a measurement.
{"formula": "Cs3Ce2PuSe6", "space_group": "C2/m", "property": "electric field gradients and quadrupole couplings", "method": {"name": "r²SCAN+rVV10", "program": "dft", "known_error": "In our tests on 74 crystals, none a known magnet or with a U, 83 quadrupole couplings lay typically 10% from the measured ones, but small ones can be far off, and in four salts with nearly degenerate d orbitals Fe's Mössbauer splittings were mostly 1.6 to 3 times too large."}, "notes": ["The gradients are for atoms at rest. Vzz is the tensor's principal value of largest size. A coupling is the size of eQVzz/h, for the isotope's tabulated quadrupole moment Q (Stone, IAEA, INDC(NDS)-0833, 2021). A site's number counts its element's sites in the structure's order.", "Spin–orbit coupling is left out, which can move the gradients at and beside Ce and Pu. In our tests it moved some heavy elements' by next to nothing, and Bi's in Bi₂Se₃ by over half.", "The gradients are those of the magnetic state, whose order, uneven filling of the orbitals or slight distortion can give a site a gradient or an asymmetry that the structure's symmetry forbids. Where it makes a site's atoms differ, the largest is given. An NQR line leaves out the hyperfine field of that order, which would split it.", "The remaining notes are on the crystal's structure and ground state.", "r²SCAN leaves the 4f electron of trivalent Ce at the Fermi level, which can make an insulator a metal. A partly filled 4f shell has several states in r²SCAN, and a calculation can end in one that is up to 0.1 eV per atom above the lowest.", "A partly filled 5f shell has several states in r²SCAN, and a calculation can end in one that is up to 0.1 eV per atom above the lowest, with another gap and another ranking of the magnetic orders.", "r²SCAN puts the filled 5f levels of plutonium too high and the empty ones too low, so the real gap may be much wider than r²SCAN's.", "r²SCAN+rVV10 can choose the wrong magnetic order, or give one to a crystal that really has none."], "caution": "Some of these results are doubtful; see the notes after them.", "values": {"sites": {"Cs1": {"Vzz_1e21_V_per_m2": -12.6, "asymmetry": 0.01, "Vzz_axis": "at 44° to its shortest bond (to Se)", "isotope": "133Cs", "quadrupole_coupling_size_MHz": 1.04, "highest_NQR_line_MHz": 0.223}, "Cs2": {"Vzz_1e21_V_per_m2": -12.6, "asymmetry": 0.01, "Vzz_axis": "at 43° to its shortest bond (to Se)", "isotope": "133Cs", "quadrupole_coupling_size_MHz": 1.04, "highest_NQR_line_MHz": 0.223}, "Ce": {"Vzz_1e21_V_per_m2": null}, "Pu": {"Vzz_1e21_V_per_m2": null}, "Se1": {"Vzz_1e21_V_per_m2": 0.8, "asymmetry": 0.96}, "Se2": {"Vzz_1e21_V_per_m2": 1.39, "asymmetry": 0.33}}}, "structure": {"cell": {"a": 7.577, "b": 13.18, "c": 8.678, "beta": 107.01}, "sites": [["Cs", "2a", 0, 0, 0], ["Cs", "4g", 0, 0.3321, 0], ["Ce", "4h", 0, 0.1665, 0.5], ["Pu", "2d", 0, 0.5, 0.5], ["Se", "4i", 0.2348, 0, 0.6908], ["Se", "8j", 0.2272, 0.335, 0.69]], "relaxed_in": "r²SCAN+rVV10", "starting_structure": "a calculated one from the Alexandria database"}, "ground_state": {"method": "r²SCAN+rVV10", "program": "dft", "energy_above_hull_meV_per_atom": 1, "magnetic_order": "ferromagnetic", "kind_of_order_is_decided_in_this_method": false}, "notes_on_the_results": {"notes": ["In 10²¹ V/m², Vzz comes out as +3.96 (asymmetry 0.00) at Ce and +9.67 (asymmetry 0.79) at Pu. That isn't given as a value, since the f shell may be partly filled, and this calculation can't be relied on for which of its orbitals are filled.", "Where the asymmetry is near 1, Vzz's sign and axis say little.", "The remaining notes are on the crystal's structure and ground state.", "The ground state's moments on plutonium are the spins alone, without the orbital moments that spin–orbit coupling brings. The real moments on plutonium, and their order, may be quite different, or they may vanish.", "The magnetic order is undecided, since the states that were compared may fill their orbitals differently."]}, "run_times": {"this_property": ["r²SCAN+rVV10 single point with electric field gradients, 3 runs (12 atoms, 100 k-points, spin-polarised): 1.7 to 5.1 min each on 16 vCPUs, summing to 11 min."]}}